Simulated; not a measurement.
{"formula": "EuZnSbF", "space_group": "P4/nmm", "property": "band gap and magnetic moments under pressure", "method": {"name": "r²SCAN, from cells of slightly less and more volume with the shape and atoms relaxed, at 0 K", "program": "dft", "known_error": "In our tests of r²SCAN on nine mostly stiff crystals without moments, the gap's dE/d ln V was on average 1.0 eV from the measured one and its dE/dP 7 meV per GPa, though a soft crystal's error per GPa can be many times that, and those tests say nothing of a magnet's slopes."}, "notes": ["The remaining notes are on the crystal's structure and ground state.", "r²SCAN can make the volume of a compound of divalent Eu 5% too small.", "r²SCAN puts europium's filled 4f states too high, so the real gap may be much wider than r²SCAN's.", "r²SCAN can choose the wrong magnetic order, or give one to a crystal that really has none."], "caution": "Some of these results are doubtful; see the notes after them.", "values": {"gap_slope_with_pressure_meV_per_GPa": 6.2, "gap_slope_with_log_volume_eV": -0.32, "least_direct_gap_slope_with_log_volume_eV": -0.32, "log_moment_slope_with_log_volume": 0.03, "hydrostatic_bulk_modulus_GPa": 51.2}, "structure": {"origin_choice": 2, "cell": {"a": 4.271, "c": 9.325}, "sites": [["Eu", "2c", 0.25, 0.25, 0.3564], ["Zn", "2a", 0.75, 0.25, 0], ["Sb", "2c", 0.25, 0.25, 0.8188], ["F", "2b", 0.75, 0.25, 0.5]], "relaxed_in": "r²SCAN", "starting_structure": "a calculated one from the Open Quantum Materials Database"}, "ground_state": {"method": "r²SCAN", "program": "dft", "energy_above_hull_meV_per_atom": 0, "band_gap_eV": 0.09, "band_gap_with_spin_orbit_eV": 0.0, "magnetic_order": "antiferromagnetic", "kind_of_order_is_decided_in_this_method": false}, "notes_on_the_results": {"notes": ["With 1% less and more volume (steps of 0.01 in ln V), and the shape and atoms relaxed, in the same magnetic order, the pressure changes by +0.52 and −0.50 GPa, which is a bulk modulus of 51.2 GPa. Each 1% of volume changes a by 0.24% and c by 0.53%.", "The r²SCAN gap changes by +3 meV when squeezed and by −3 meV when stretched, so dE/d ln V is −0.32 eV and dE/dP is 6.2 meV per GPa.", "The gap stays direct, so the least direct gap has nearly the same slope.", "The integral of the spin density's size, which is 1.77 μB per atom, changes by −0.03% when squeezed and by +0.03% when stretched, so d ln m/d ln V is 0.03.", "A slope of under 1 eV in the volume is within the method's error, so even its sign is unsure.", "Spin–orbit coupling closes the gap in r²SCAN, so these values, which leave it out, may be far off.", "The remaining notes are on the crystal's structure and ground state.", "Going by its formulas, the lowest mixture of competing phases holds more trivalent Eu than the crystal does. r²SCAN binds that ion too weakly, and so puts the crystal too low against that mixture.", "The magnetic order is undecided, since the lowest states are too close to rank with confidence."]}, "run_times": {"this_property": ["r²SCAN relaxation in a fixed cell, 6 runs (16 atoms, 256 k-points, spin-polarised): from 28 s (1 step) to 55 s (3 steps) on 16 vCPUs (AMD EPYC), summing to 4.0 min.", "r²SCAN single point with band energies, 2 runs (16 atoms, 256 k-points, bands at 143 k-points, spin-polarised): 52 to 53 s each on 16 vCPUs (AMD EPYC).", "Together these used 91 vCPU-minutes."]}}